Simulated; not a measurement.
{"material": "amorphous SiO₂/largely crystalline HfO₂ with an oxide layer of 50% W and 50% Zr", "family": "dipole layers between amorphous silica and largely crystalline hafnia", "design": {"dopant": "W", "codopant": "Zr", "share": 50}, "added_cations_1e14_per_cm2": {"W": 3.63, "Zr": 3.63}, "method": "Learned potentials made this structure. NEP89 quenched the two films, and PET-MAD relaxed them, and then, with every mass set to 25 u, melted the middle of the stack at 5000 K, held it at 3200 K for 4.5 ps, cooled it to 1400 K in 9 ps and then to 100 K, and relaxed it. r²SCAN in our DFT code at 500 eV (PAW, Γ point, dipole correction) then relaxed it for up to 12 steps, towards 0.12 eV/Å. Atoms tagged 0 stayed where the potentials put them, and those tagged 2 moved as one body. The undoped stacks' and crystalline oxides' values were calculated beforehand in our DFT code, with the same PAW files. A threshold shift is the vacuum step of a blank, which is the same stack with a layer of HfO₂, less this stack's.", "check_against_measurements": {"summary": "This method missed its check against measured shifts twice. At first, against the stack with no layer, only three of La, Al, Y, Mg and Sc had the right sign, where four were asked. The blank was brought in after that, and Ti, Ta, Sr and three lanthanides were tried, the last with Y standing in for them in the melt. Differences between layers were then 0.32 V off (root mean square), where 0.25 was allowed and predicting no change gives 0.44. Against the blank, ten of the 11 shifts were too negative, and two of the three measured as positive weren't reproduced. The most negative shift was about twice the largest reported for it, and for the four new elements with negative measured shifts, differences were no better than predicting none. So the check supports a large change's direction, and not its size. Most measured doses are unknown, and two values are inferred from abstracts. The other elements, and the gap, thickness and energy, are unchecked.", "properties": {"threshold shift": {"bar": "missed, with differences between layers 0.32 V off, where 0.25 was allowed and predicting no change gives 0.44, and two of three measured positive shifts not reproduced", "least_change_taken_as_resolved": "0.75 V"}}}, "limits": "There is no silicon channel, gate metal or fixed charge, and the layer was put at the interface by hand. The potentials have no explicit long-range electrostatics. PET-MAD's energies favour large dipoles more than r²SCAN's do, so it probably exaggerates differences between layers. The slab's free faces can set its gap. The melt's height is fixed by an assumed volume for each oxide, which the added thickness mostly repeats.", "zero_of_the_shifts": "The blank only adds HfO₂ to HfO₂, which should shift nothing, yet its vacuum step lies 0.26 ± 0.05 V from that of the stack with no layer, for an unknown cause. So the zero of these shifts is unsure by about that much, and those from the blank were mostly more negative than the measured ones. This layer's mean shift is negative from the blank and positive from the stack with no layer, so the calculation doesn't show which way it moves a threshold.", "cells": 128, "threshold_shift_V": {"mean": -0.053, "standard_error": 0.065}, "added_thickness_angstrom": {"mean": 3.527, "standard_error": 0.023}, "slab_gap_r2SCAN_plus_HSE06_opening_eV": {"mean": 4.002, "standard_error": 0.05}, "energy_per_cation_from_crystalline_oxide_eV": {"mean": 0.253, "standard_error": 0.035}, "single_cells_shifts_V": [-0.36, -0.39, 0.51, 0.27, 0.55, 1.29, -0.94, -1.5, 0.62, 0.09, -1.89, -0.92, -0.29, -0.35, 0.04, -0.35, 0.05, -0.51, -0.02, 1.08, -1.01, -0.38, -0.41, -1.23, 0.49, -0.54, -0.37, -1.0, -0.67, 0.27, 0.08, -1.47, -0.68, -0.33, 0.36, 0.33, 0.14, 0.72, 0.27, -0.44, 0.52, -0.68, 0.17, 0.65, -0.94, 0.77, 1.06, 1.79, 1.46, 0.52, -0.24, 0.28, -0.46, 0.18, 1.28, 0.4, 1.19, 1.2, 0.27, -0.62, -0.27, -0.77, 0.44, -0.14, -0.89, 0.27, 0.37, 0.43, -0.29, 0.08, 0.81, 0.78, 0.8, -0.12, -0.02, -1.08, -1.06, -0.09, -1.1, -0.2, -0.42, -0.53, -0.19, -0.51, -0.43, -1.01, 0.61, 0.4, -0.24, 0.42, 0.14, -0.06, -0.48, -0.96, 0.17, -1.17, 0.74, 0.27, -0.36, 1.54, -0.97, -0.24, -0.72, 0.48, -0.48, -0.45, 0.87, -0.15, -1.03, -0.18, -0.59, -0.13, 0.53, 0.68, 1.72, -0.88, 0.72, -1.53, 0.47, 0.06, 1.46, -0.47, 0.5, -0.29, -1.18, 0.09, -1.3, 0.39], "report": "Means over 128 cells, each ± its standard error. Learned potentials melted, quenched and relaxed them, and r²SCAN relaxed their middles further.\nThreshold shift from the blank: −0.05 ± 0.07 V. Single cells scatter by 0.74 V, with quartiles of −0.51, −0.10 and +0.45 V.\nThat is a dipole of −0.02 ± 0.02 D for each added cation, counted positive where the hafnia's side is positive.\nFrom the stack with no layer, the shift would be +0.21 ± 0.08 V. The check against measurements didn't settle which zero is better. The two zeros give opposite signs here.\nFormal ionic charges on the same atoms, with no electronic screening, would give +0.63 ± 0.37 V from the blank.\nIn 4 of the cells, HSE06 at fixed atoms moves the shift by −0.02 ± 0.01 V. That isn't included.\nNo measured shift was compared for W.\nNo measured shift was compared for Zr.\nW: effective coordination number 4.4, with W–O bonds of 1.83 Å. Of its oxygens, 13% also bind Si and 47% Hf. Its depths have a standard deviation of 1.6 Å.\nZr: effective coordination number 5.0, with Zr–O bonds of 2.06 Å. Of its oxygens, 25% also bind Si and 48% Hf. Its depths have a standard deviation of 2.0 Å.\nAgainst the stack with no layer, Si–O–Si bridges change by +0.1 ± 0.2 a cell, and oxygens on just one Si by −0.0 ± 0.3. Against the blank, whose HfO₂ itself opens about two bridges, they change by +2.1 ± 0.2 and −4.1 ± 0.3.\nThickness added to the stack with no layer: +3.53 ± 0.02 Å. The melt was held 3.40 Å taller, by an assumed 46.9 Å³ for each added cation with its oxygen, so this thickness mostly repeats an input.\nGap of the whole slab: 4.00 ± 0.05 eV, against 5.09 in the blank. It is r²SCAN's mean of 2.90 eV, plus the 1.10 eV that HSE06 adds in 4 of the cells.\nIn r²SCAN the highest filled state lies 95% on O, with 39% in the two unmelted outer layers. In r²SCAN the lowest empty state lies 54% on W, 38% on O, with 1% in the two unmelted outer layers. A state's shares are as our DFT code divides it among the atoms, and another division would give other shares.\nEnergy to take in a cation from WO₃ (space group 14, relaxed in r²SCAN in VASP) and ZrO₂ (space group 14, relaxed in r²SCAN in VASP): +0.25 ± 0.03 eV. It includes what the fast quench leaves in the glass.\nr²SCAN's root mean square force on the melted atoms was 0.19 eV/Å before it relaxed them. The largest force left in a cell has a median of 0.10 eV/Å, and is at most 2.12.", "run_times": ["melt and quench of 2 cells with the learned potential PET-MAD, 64 runs (172 atoms): 2,809 to 6,011 s each on 4 vCPUs (AMD EPYC, Intel Xeon).", "r²SCAN relaxation in our DFT code, 128 runs (172 atoms): 131 to 934 s each on 16 vCPUs (AMD EPYC, Intel Xeon).", "HSE06 single point in our DFT code, 4 runs (172 atoms): 763 to 1,164 s each on 16 vCPUs (Intel Xeon)."]}